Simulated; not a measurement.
{"what": "The passage of one Sb atom through monolayer 1H-WSe₂ with no defect.", "series": ["Metals through monolayer 1H-WSe₂ with no defect (the metal changes)", "Sb through openings in monolayer 1H-WSe₂ (the opening changes)", "Sb through sheets with no defect (the sheet changes)"], "method": "Plane-wave PAW DFT in our DFT code, with a smooth cutoff about 450 eV, Gaussian smearing of 0.01 eV, a dipole correction and a search for lower electronic states at each minimum and top. Structures, and every value that names no other method, are from r²SCAN+rVV10 on Γ alone, at its own lattice constant. The values of HSE06+rVV10, rev-vdW-DF2, RPBE are single points at those structures, and not their own minima or saddles. HSE06's rVV10 has our DFT code's own fitted damping. RPBE has no dispersion. Each value under energies includes the change that r²SCAN+rVV10 gave on a Γ-centred 3×3 k-mesh. The periodic cell is neutral, with one guest, and the sheet free-standing, with no substrate, metal film or field. Energies are static, with no zero-point or thermal terms, and with collinear spin and no spin–orbit coupling.", "search": "The learned potential PET-MAD-S 1.6 proposed the structures: it dropped the atom on up to ten spots of each face (or of one, where they're alike) and put it at 16 random places in the sheet, all within 2.5 Å of the cell's middle, and relaxed 7 ways through, of which 3 had their minima relaxed in DFT. The minima and tops given here were then relaxed in r²SCAN+rVV10, with every atom free and the cell fixed, the tops by a climbing elastic band. The atom was also dropped on any of the usual sites that those lacked in r²SCAN+rVV10 itself. The path is the lowest over all those hops, which may be joined through copies by symmetry. Hops that looked far lower than the highest weren't climbed. No path was tried on which the atom stays behind in place of one of the sheet's, so a lower route may exist.", "lab_check": "The barriers are unchecked, as we found no measured one for a metal's passage through a known opening. Against related measurements, mostly on supported sheets or bulk crystals, r²SCAN+rVV10 missed two of our marks. Taking a top under the free atom's energy plus 0.3 eV as passable, it gave 4 of 5 reported outcomes (3 of them inferred with DFT's help), but not the only one that was blocked, Au at bilayer silica. For K on graphene it gave a binding 46% (0.46 eV) stronger, and a height just over 7% lower, than those on graphite, against marks of 25% and 7%. It met our marks on 6 bond lengths in graphene's holes (1.2% off on average; 4 are EXAFS fits of N-doped carbon powders) and on adatoms' sites and magnetism (5 of 6 right, but not Co's site).", "known_errors": "The search can miss a lower path or minimum. A second one, with other random starts and twice the effort, moved 5 of 58 random cases' barriers by over 0.1 eV: one down by 0.4 eV (53%), and four up by 8 to 14%. Another learned potential led DFT to a barrier over 0.1 eV lower in 2 of 27 (by 4 to 5%), and to such a deeper minimum in 1 of 28 (by 7% of its binding). Cells about twice as large moved 10 barriers by 0.05 eV on average (1.5% of their mean, but 45% of the smallest), and their binding energies by up to 7%, though the cases that depend most on the k-mesh weren't among them. In 4 cases VASP, on the same structures, differed by up to 0.02 eV in the barrier (at most 8%) and up to 0.13 eV in the binding energy (29% of that one).", "definitions": "A minimum counts if the guest has pulled none of the sheet's atoms from its place, or else only where no other was found. A landing is the lowest such one that an atom dropped from that side relaxed into, which can lie within the sheet, or at which the proposed paths stopped at over 2.2 Å from the middle on that side, if the way from there has the same top. A barrier is the path's top over that landing, so it leaves out the energy to get away again afterwards. The binding energy is the free atom's and the empty sheet's, less that of the deepest minimum that counts, which needn't lie on the path. A height is over the sheet's middle plane, as that lies about the atom. The solid metal is rhombohedral Sb.", "empty_sheet": {"cell": "W27Se54", "unstrained_lattice_constant_A": 3.299, "faces_are_alike": true, "widest_straight_channel_radius_to_the_nuclei_A": 1.9, "cell_moment_muB": {"r²SCAN+rVV10": 0.0, "HSE06+rVV10": 0.0, "rev-vdW-DF2": 0.0, "RPBE": 0.0}, "highest_filled_and_lowest_empty_level_from_the_upper_vacuum_eV": {"r²SCAN+rVV10": [-5.34, -3.64], "HSE06+rVV10": [-5.56, -3.5]}}, "free_atom_moment_muB": {"r²SCAN+rVV10": 3.0, "HSE06+rVV10": 3.0, "rev-vdW-DF2": 3.0, "RPBE": 3.0}, "outcome": "In r²SCAN+rVV10 the cell's moment is 3 μB at the upper landing and 1 at the top, so the barrier assumes that the spin changes freely on the way.", "energies": {"barrier_from_above_eV": {"r²SCAN+rVV10": 5.52, "HSE06+rVV10": 5.16, "rev-vdW-DF2": 5.13, "RPBE": 5.74}, "binding_energy_eV": {"r²SCAN+rVV10": 0.25, "HSE06+rVV10": 0.31, "rev-vdW-DF2": 0.3, "RPBE": -0.08}, "top_over_the_free_atom_eV": {"r²SCAN+rVV10": 5.26, "HSE06+rVV10": 4.85, "rev-vdW-DF2": 4.84, "RPBE": 5.82}, "deepest_minimum_over_the_solid_metal_eV": {"r²SCAN+rVV10": 2.54}, "top_over_the_solid_metal_eV": {"r²SCAN+rVV10": 8.05}}, "agreement": {"barrier_from_above": "The 4 functionals span 0.61 eV (11% of r²SCAN+rVV10's value), and agree on the sign.", "binding_energy": "The 4 functionals span 0.39 eV (156% of r²SCAN+rVV10's value), and differ in sign.", "top_over_the_free_atom": "The 4 functionals span 0.98 eV (19% of r²SCAN+rVV10's value), and agree on the sign."}, "rates": {"about": "log₁₀ of the passages a second of an atom at the upper landing, by Arrhenius's law with an assumed, and not calculated, attempt frequency of 10¹³ per second. It leaves out getting away on the far side, and the atom's leaving by easier ways.", "at_100_C": {"r²SCAN+rVV10": -61.6, "HSE06+rVV10": -56.7, "rev-vdW-DF2": -56.3, "RPBE": -64.5, "spread_in_decades": 8.2}, "at_400_C": {"r²SCAN+rVV10": -28.3, "HSE06+rVV10": -25.6, "rev-vdW-DF2": -25.4, "RPBE": -30.0, "spread_in_decades": 4.6}}, "landing_from_above": {"height_A": 4.81, "nearest_neighbours_A": {"Se": [3.67, 3.67, 3.68]}, "guest_hirshfeld_moment_muB": 2.69, "guest_bader_charge_e": 0.05, "largest_move_of_a_sheet_atom_A": 0.01, "cell_moment_muB": {"r²SCAN+rVV10": 3.0, "HSE06+rVV10": 3.0, "rev-vdW-DF2": 3.0, "RPBE": 3.0}, "highest_filled_and_lowest_empty_level_from_the_upper_vacuum_eV": {"r²SCAN+rVV10": [-5.29, -3.65], "HSE06+rVV10": [-5.51, -3.5]}}, "top_of_the_path": {"height_A": 1.23, "nearest_neighbours_A": {"Se": [2.47, 2.51], "W": [2.59, 2.84, 2.96]}, "guest_hirshfeld_moment_muB": 0.16, "guest_bader_charge_e": 0.48, "sheet_bonds_opened": ["Se–W from 2.53 to 3.72 Å", "Se–W from 2.53 to 4.43 Å"], "sheet_bonds_made": ["Se–W from 4.16 to 2.84 Å"], "largest_move_of_a_sheet_atom_A": 1.11, "cell_moment_muB": {"r²SCAN+rVV10": 1.0, "HSE06+rVV10": 1.0, "rev-vdW-DF2": 1.0, "RPBE": 1.0}, "highest_filled_and_lowest_empty_level_from_the_upper_vacuum_eV": {"r²SCAN+rVV10": [-4.23, -3.92], "HSE06+rVV10": [-4.36, -3.79]}, "energy_of_bending_the_sheet_alone_eV": 8.01}, "path": {"about": "From above to below, in r²SCAN+rVV10, without the finer mesh. Energies count from the landing from above, and the images' include the smearing's entropy.", "steps": [{"minimum_eV": 0.0, "height_A": 4.81, "nearest_neighbours_A": {"Se": [3.67, 3.67, 3.68]}}, {"hop": "not climbed, as it looked far lower than the highest"}, {"minimum_eV": 0.21, "height_A": 4.17, "nearest_neighbours_A": {"Se": [2.54]}}, {"hop": "climbed", "top_eV": 5.44, "images_height_A": [4.17, 4.08, 3.52, 2.92, 2.51, 1.9, 1.23, 0.72, 0.49], "images_eV": [0.21, 0.34, 1.69, 2.16, 3.39, 5.02, 5.44, 5.15, 4.75], "images_cell_moment_muB": [1.0, 1.0, 1.0, 1.0, 1.0, 1.0, 1.0, 1.0, 1.0]}, {"minimum_eV": 4.75, "height_A": 0.49, "nearest_neighbours_A": {"Se": [2.5, 2.57, 2.77], "W": [2.6, 2.73, 2.74]}}, {"hop": "climbed", "top_eV": 5.3, "images_height_A": [0.49, 0.35, 0.16, 0.06, -0.03, 0.0], "images_eV": [4.75, 4.79, 5.05, 5.3, 4.63, 4.01], "images_cell_moment_muB": [1.0, 1.0, 1.0, 1.0, 1.0, 1.0]}, {"minimum_eV": 4.01, "height_A": 0.0, "nearest_neighbours_A": {"Se": [2.54, 2.54], "W": [2.54, 2.65, 2.69]}}, {"hop": "a copy of another by symmetry", "top_eV": 5.3, "images_height_A": [-0.0, 0.03, -0.06, -0.16, -0.35, -0.49], "images_eV": [4.01, 4.63, 5.3, 5.05, 4.79, 4.75], "images_cell_moment_muB": [1.0, 1.0, 1.0, 1.0, 1.0, 1.0]}, {"minimum_eV": 4.75, "height_A": -0.49, "nearest_neighbours_A": {"Se": [2.5, 2.57, 2.77], "W": [2.6, 2.73, 2.74]}}, {"hop": "a copy of another by symmetry", "top_eV": 5.44, "images_height_A": [-0.49, -0.72, -1.23, -1.9, -2.51, -2.92, -3.52, -4.08, -4.17], "images_eV": [4.75, 5.15, 5.44, 5.02, 3.39, 2.16, 1.69, 0.34, 0.21], "images_cell_moment_muB": [1.0, 1.0, 1.0, 1.0, 1.0, 1.0, 1.0, 1.0, 1.0]}, {"minimum_eV": 0.21, "height_A": -4.17, "nearest_neighbours_A": {"Se": [2.54]}}, {"hop": "not climbed, as it looked far lower than the highest"}, {"minimum_eV": 0.0, "height_A": -4.81, "nearest_neighbours_A": {"Se": [3.67, 3.67, 3.68]}}], "higher_paths_tops_eV": [5.46, 5.46, 5.88]}, "structures": {"about": "Cartesian positions in Å, from r²SCAN+rVV10, of the guest and of 24 of the sheet's atoms about its way.", "cell": [[14.846, 8.572, 0.0], [-14.846, 8.572, 0.0], [0.0, 0.0, 17.0]], "empty": ["W 3.30 1.90 0.00", "W 0.00 1.90 0.00", "Se 1.65 0.95 1.67", "Se 1.65 0.95 -1.67", "Se 0.00 3.81 1.67", "Se 0.00 3.81 -1.67", "W -3.30 -3.81 0.00", "Se -1.65 -4.76 1.67", "Se -1.65 -4.76 -1.67", "W 0.00 -3.81 0.00", "W -1.65 -0.95 0.00", "Se 0.00 -1.90 1.67", "Se 0.00 -1.90 -1.67", "W 1.65 -0.95 0.00", "Se 3.30 -1.90 1.67", "Se 3.30 -1.90 -1.67", "W -4.95 -0.95 0.00", "Se -3.30 -1.90 1.67", "Se -3.30 -1.90 -1.67", "Se -4.95 0.95 1.67", "Se -4.95 0.95 -1.67", "W -3.30 1.90 0.00", "Se -1.65 0.95 1.67", "Se -1.65 0.95 -1.67"], "landing_from_above": ["Sb -0.01 0.00 4.81", "W 3.30 1.91 0.00", "W 0.00 1.90 0.00", "Se 1.65 0.95 1.67", "Se 1.65 0.95 -1.66", "Se 0.00 3.81 1.67", "Se 0.00 3.81 -1.66", "W -3.30 -3.81 0.00", "Se -1.65 -4.76 1.67", "Se -1.65 -4.76 -1.67", "W 0.00 -3.81 0.00", "W -1.65 -0.95 0.00", "Se 0.00 -1.91 1.67", "Se 0.00 -1.90 -1.66", "W 1.65 -0.95 0.00", "Se 3.30 -1.90 1.67", "Se 3.30 -1.90 -1.66", "W -4.95 -0.95 0.00", "Se -3.30 -1.90 1.67", "Se -3.30 -1.90 -1.66", "Se -4.95 0.95 1.67", "Se -4.95 0.95 -1.67", "W -3.30 1.91 0.00", "Se -1.65 0.95 1.67", "Se -1.65 0.95 -1.66"], "top_of_the_path": ["Sb -0.81 -0.50 1.39", "W 3.33 1.94 0.13", "W 0.02 1.99 0.30", "Se 1.82 1.05 1.93", "Se 1.61 0.93 -1.38", "Se 0.03 4.01 1.78", "Se -0.01 3.72 -1.55", "W -3.65 -3.89 -0.16", "Se -1.77 -4.67 1.54", "Se -1.63 -4.50 -1.66", "W 0.20 -3.82 0.12", "W -1.88 -1.92 -0.48", "Se 0.65 -2.31 2.22", "Se 0.35 -1.90 -1.54", "W 1.90 -0.98 0.30", "Se 3.61 -1.97 1.82", "Se 3.37 -1.89 -1.54", "W -5.05 -1.00 -0.12", "Se -3.44 -2.04 1.50", "Se -3.72 -1.99 -2.07", "Se -5.01 0.89 1.63", "Se -4.91 0.99 -1.67", "W -3.38 2.01 0.12", "Se -1.89 1.63 2.17", "Se -1.67 0.76 -1.30"]}, "run_times": ["relaxation with r²SCAN+rVV10 in our DFT code (3 atoms): 8 s on 8 vCPUs (AMD EPYC).", "starting structures, relaxed by the learned potential PET-MAD-S 1.6 (81 atoms): 38 s on 4 vCPUs (AMD EPYC).", "r²SCAN+rVV10 relaxations in our DFT code, with searches for lower electronic states, 12 runs (81 to 82 atoms): 138 to 827 s each on 16 vCPUs (AMD EPYC, Intel Xeon).", "a search for resting places and paths, by the learned potential PET-MAD-S 1.6 (82 atoms): 1,400 s on 8 vCPUs (AMD EPYC).", "r²SCAN+rVV10 climbing elastic band in our DFT code, with a search for lower electronic states at its top, 8 runs (82 atoms): 843 to 3,203 s each on 16 vCPUs (AMD EPYC, Intel Xeon).", "single points in our DFT code, with searches for lower electronic states, by r²SCAN+rVV10, rev-vdW-DF2, RPBE, 4 runs (1 to 82 atoms): 48 to 2,393 s each on 16 vCPUs (AMD EPYC, Intel Xeon).", "HSE06+rVV10 single point in our DFT code, started from r²SCAN+rVV10's, with searches for lower electronic states, 3 runs (1 to 82 atoms): 15 to 62 s each on one H200.", "single points in our DFT code, with searches for lower electronic states, by r²SCAN+rVV10 (81 atoms): 484 s on 16 vCPUs (AMD EPYC).", "HSE06+rVV10 single point in our DFT code, started from r²SCAN+rVV10's, with searches for lower electronic states (81 atoms): 42 s on one H100.", "r²SCAN+rVV10 relaxation of the solid metal in our DFT code (2 atoms): 16 s on 8 vCPUs (AMD EPYC)."]}